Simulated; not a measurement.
{"formula": "B4C", "space_group": "R-3m", "property": "the elastic constants, and the bulk, shear and Young's moduli", "method": {"name": "small strains, starting from the crystal as relaxed in revPBE+D3", "program": "our DFT code", "run_in": "revPBE+D3", "as_run": ["Our DFT code strained the relaxed crystal, in revPBE+D3."], "in_general": "The cell is strained slightly along each independent direction, its atoms are relaxed, and the elastic constants are read from the stresses, in the ground state's own method and magnetic order. The moduli are Hill's means for a dense polycrystal at 0 K. They say how a perfect crystal gives at first, and nothing of when it yields or breaks. Our DFT code, VASP or ABINIT gives the forces and stresses, and our own scripts fit the constants to them. Outside our DFT code they also relax the atoms, and they correct VASP's stress for its cutoff.", "caveats": ["This is the ideal B₁₂(CCC) structure that was first published. Real boron carbide has mostly B₁₁C icosahedra and C–B–C chains, and a model of that is calculated apart."]}, "notes": ["Our DFT code strained the relaxed crystal, in revPBE+D3."], "structure": {"cell": {"a": 5.598, "c": 12.007}, "sites": [["B", "18h", 0.108, 0.892, 0.3858], ["B", "18h", 0.1655, 0.8345, 0.1406], ["C", "3a", 0, 0, 0], ["C", "6c", 0, 0, 0.1109]], "relaxed_in": "revPBE+D3", "starting_structure": "a calculated one from the Materials Project"}, "values": {"bulk_modulus_in_GPa": 232, "shear_modulus_in_GPa": 178, "Young's_modulus_in_GPa": 426}, "notes_on_the_results": {"notes": ["Elastic constants in GPa (atoms relaxed under strains of about 1%, x along a and y in the plane of a and b): C₁₁ = 511, C₁₂ = 123, C₁₃ = 72.3, C₃₃ = 530, C₄₄ = 145, C₁₄ = 21.8.", "A polycrystal, by Hill's mean: bulk modulus 232 GPa, shear modulus 178 GPa, Young's modulus 426 GPa, Poisson's ratio 0.19."]}, "run_times": {"this_calculation": ["Our DFT code, revPBE+D3 relaxation in a fixed cell for the elastic constants, 4 runs (15 atoms, 243 k-points, 5 steps): 6 to 43 s each on 16 vCPUs (Intel Xeon), summing to 1.7 min.", "Our DFT code, revPBE+D3 relaxation in a fixed cell for the elastic constants (15 atoms, 243 k-points, 1 step): 5 s on 4 vCPUs (Intel Xeon).", "Together these used 27 vCPU-minutes."]}}